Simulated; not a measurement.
{"formula": "KAlSiO4", "space_group": "P31c", "property": "relaxed structure and formation energy", "method": {"name": "r²SCAN", "program": "dft", "known_error": "On oxides and halides in our tests, it missed measured formation enthalpies by 0.07 eV per atom and volumes by 1% on average. Its competing phases and elements may have used any of our builds. Put on one zero, their energies agreed within 0.13 meV per atom in nine of ten, but about one magnetic run in fifty ended in another state."}, "notes": ["A learned potential took the relaxation's first steps, and DFT finished it. No distortion of lower symmetry was looked for, except any that an order of spins or orbitals brings, so the crystal may be unstable against one.", "The hull is built from a list of measured and predicted phases of these elements, in the same method. Most of those were relaxed by a learned potential and then loosely by DFT, which in a few left the potential's cell as it was.", "A label such as O1 counts that element's sites, in the structure's order.", "The formation energy is relative to bcc K, fcc Al, diamond Si and O₂ molecules.", "The gap in r²SCAN is typically 20 to 30% too narrow, by our tests."], "caution": "Some of these results are doubtful; see the notes after them.", "values": {"formation_energy_eV_per_atom": -3.024, "energy_above_hull_meV_per_atom": 0, "cohesive_energy_eV_per_atom": 5.95, "band_gap_eV": 5.22, "gap_is_direct": true, "least_direct_gap_eV": 5.22, "density_g_per_cm3": 2.61, "volume_Å3_per_atom": 14.38, "magnetic_order": "none", "dimensions_of_bonding": 3, "is_polar": true, "nearest_neighbours_Å": {"Si–O": 1.62, "Al–O": 1.74, "K–O": 2.93}, "neighbours": {"K": "9 O (3 at 2.93 and 6 at 2.97 Å)", "Al": "4 O at 1.74 Å [AlO₄ tetrahedron]", "Si": "4 O at 1.62 Å [SiO₄ tetrahedron]", "O1": "1 Si at 1.62 Å, 1 Al at 1.74 Å (Si–O–Al 180°) and 3 K at 2.97 Å", "O2": "1 Si at 1.62 Å, 1 Al at 1.74 Å (Si–O–Al 138°) and 2 K at 2.93 and 2.97 Å"}, "shortest_distances_of_other_pairs_Å": {"Al–Si": 3.15, "K–Si": 3.4, "K–Al": 3.42}, "lowest_mixture_of_other_formulas": [{"formula": "K2Al2Si3O10", "space_group": "Fdd2", "share_of_atoms": 0.809, "formation_energy_eV_per_atom": -3.01, "structure_is_from": "the Materials Project"}, {"formula": "KAlO2", "space_group": "Pbca", "share_of_atoms": 0.191, "formation_energy_eV_per_atom": -2.811, "structure_is_from": "the Materials Project"}], "energy_above_that_mixture_meV_per_atom": -52}, "measured": ["Measured at an unlisted temperature: a = 5.157 Å and c = 8.706 Å (Cellai et al., American Mineralogist 82, 276, 1997; COD 9001818). The relaxed volume is 0.4% larger. In the measured cell, the relaxed fractional coordinates put every atom within 0.04 Å of its measured place.", "The measured bulk modulus is 59.7 GPa, by x-ray diffraction under pressure, on a single crystal (Gatta et al., American Mineralogist, 2011).", "Measured on KAlSiO4 (kalsilite, P63): density 2.618 g/cm³ (298 K, X-ray diffraction).", "Measured on KAlSiO4 (kalsilite, hexagonal, P63): density 2.61 g/cm³ (specific gravity of mineral).", "Measured on K2Al2Si2O8 (phase not stated): formation enthalpy -1013.4 kcal/mol (298 K).", "Measured on K2Al2Si2O8 (phase not stated): formation enthalpy -4217.1 kJ/mol (298 K).", "Measured: volume 14.32 Å³/atom (diffraction)."], "structure": {"cell": {"a": 5.147, "c": 8.774}, "sites": [["K", "2a", 0, 0, 0], ["Al", "2b", "1/3", "2/3", 0.1929], ["Si", "2b", "1/3", "2/3", 0.8107], ["O", "2b", "1/3", "2/3", 0.9951], ["O", "6c", 0.0149, 0.3909, 0.7526]], "relaxed_in": "r²SCAN", "before_relaxation": {"source": "a measured one from the Crystallography Open Database", "space_group": "P31c", "cell": {"a": 5.157, "c": 8.706}, "sites": [["K", "2a", 0, 0, 0], ["Al", "2b", "1/3", "2/3", 0.1906], ["Si", "2b", "1/3", "2/3", 0.8084], ["O", "2b", "1/3", "2/3", 0.99], ["O", "6c", 0.011, 0.395, 0.75]]}}, "notes_on_the_results": {"notes": ["Through its 4 O, Al shares corners with 4 Si. Through its 4 O, Si shares corners with 4 Al. That count leaves out K.", "Another structure of this formula, one from the Materials Project in space group P6_3, is level with the crystal, and has nearly the same volume.", "The relaxed crystal is itself among the listed phases, one from the Materials Project, and the Materials Project or the COD lists a sample in its space group.", "No moments survive from a start with parallel spins.", "The band gap is direct, at Γ."]}, "run_times": {"relaxation_and_ground_state": ["r²SCAN single point, 2 runs (14 atoms): 13 s (48 k-points, spin-polarised) and 18 s (245 k-points) on 4 vCPUs (AMD EPYC).", "r²SCAN relaxation (14 atoms, 48 k-points, 5 steps): 8 s on 4 vCPUs (AMD EPYC).", "r²SCAN single point with band energies, 2 runs (14 atoms, 48 k-points): 10 s (bands at 3 k-points) and 18 s (bands at 51 k-points) on 4 vCPUs (AMD EPYC).", "Together these used 4.5 vCPU-minutes."]}}